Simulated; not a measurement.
{"material": "K₀.₅Na₀.₅Ta₀.₂₅Nb₀.₇₅O₃/LaGaO₃ on K₀.₅Na₀.₅Ta₀.₂₅Nb₀.₇₅O₃(001)", "family": "junctions of perovskite oxides", "design": {"substrate": "K0.5Na0.5Ta0.25Nb0.75O3", "face": "001", "first": "K0.5Na0.5Ta0.25Nb0.75O3", "second": "LaGaO3"}, "junction": "K₀.₅Na₀.₅Ta₀.₂₅Nb₀.₇₅O₃/LaGaO₃ on K₀.₅Na₀.₅Ta₀.₂₅Nb₀.₇₅O₃(001)", "structure": "perovskite", "substrate": "K₀.₅Na₀.₅Ta₀.₂₅Nb₀.₇₅O₃", "face": "(001)", "method": {"program": "dft", "version": "0.2.0 for most permittivities and relaxations of superlattices", "settings": "PAW at 520 eV. Each layer is relaxed in r²SCAN as a strained bulk crystal. Its band edges are those of a dielectric-dependent hybrid, which is PBE0 with its share of exact exchange set once to the inverse of the layer's electronic permittivity in r²SCAN. r²SCAN adds the shifts from a finer k-mesh and from spin–orbit coupling. The potentials at the atoms of an r²SCAN superlattice line up the two layers, whose middles are held while the interfaces relax, and the barriers are the mean of its two interfaces'."}, "check_against_measurements": {"summary": "The barrier for holes was compared with five measured junctions (Schafranek et al., 2011; Treske et al., 2015; Baniecki et al., 2017; Kim et al., 2019; Hoffmann et al., 2026), which are too few for a verdict. Two of the five are photoemission values that their authors think 0.3 and 0.4 eV too small, and two more junctions were left out since laboratories disagree. Its mean error was 0.58 eV in a value, more than the measured values' mean size of 0.34 eV, and 0.43 eV in a change between two junctions, which beats predicting no change (0.73 eV) only through one of the five. Two barriers calculated as 1.1 eV were measured as 0.16 and 0.30 eV, and one calculated as −0.54 eV as 0.15 eV. HSE06, which hadn't been chosen beforehand, did better on the same five, with 0.37 eV in a value and 0.16 eV in a change. The barrier for electrons did worse than predicting no change, with a mean error of 1.2 eV on six junctions, whose values were derived from valence offsets and gaps, or from tunnelling fits that their authors call underestimates (Kim et al., 2017 and 2019; Cho et al., 2021). Alloys and the gaps are unchecked.", "properties": {"barrier for holes": {"bar": "missed, with too few cases, an error in a change of 0.43 eV, against a bar of 0.35 and 0.73 for predicting no change, and an error in a value of 0.58 eV, against a bar of 0.17", "least_change_taken_as_resolved": "0.75 eV"}}, "failed": {"barrier for electrons": "an error in a change of 0.83 eV, against a bar of 0.13 and 0.27 for predicting no change"}}, "warnings": "An alloy is one small ordered cell, the interfaces are undoped, and the atoms don't vibrate. Whether a layer could be grown, or would relax its strain, separate or take another structure, is untested. Each bulk layer keeps a centre of inversion, so a ferroelectric is calculated unpolarised. The superlattice's free planes can polarise. In five junctions with a titanate, barring their moves in the plane changed the r²SCAN line-up by up to 0.05 eV. Relaxed in the DFT code's r²SCAN, eleven alloys' lattice constants lay from 0.1% below to 0.8% above the interpolated ones, so an alloy's strains can be out by that much. Two B cations in equal amounts are in rock-salt order, whose gap may be far from a random alloy's. The layers share an AO plane at one interface and a BO₂ plane at the other, and the barriers are the mean of the two. Those planes leave no charge even where the cations' valences differ, so any electron gas is left out.", "definitions": "The barrier for electrons is the second layer's conduction edge less the first's, and that for holes is the first's valence edge less the second's. Of the four methods, the last is the result, and the only one that the check against measurements speaks of. The substrate only sets the lattice in the plane. Strain is positive under tension, against a lattice that in an alloy is interpolated linearly between calculated ones.", "barriers_from_the_first_layer_into_the_second_eV": {"r²SCAN": {"electrons": 2.294, "holes": -0.176}, "HSE06": {"electrons": 2.364, "holes": -0.114}, "dielectric-dependent hybrid": {"electrons": 2.377, "holes": 0.05}, "that hybrid with spin–orbit coupling": {"electrons": 2.399, "holes": 0.048}}, "calculated_alignment": "between straddling and staggered, as one barrier is under 0.1 eV", "layers": [{"material": "K₀.₅Na₀.₅Ta₀.₂₅Nb₀.₇₅O₃", "is_an_ordered_model_of_an_alloy": true, "strains_along_the_cell_vectors_in_the_plane_percent": [0.0, 0.0], "principal_strains_in_the_plane_percent": [0.0, 0.0], "strain_along_the_growth_percent": 0.99, "mean_bonds_A": {"Ta–O": 1.978, "Nb–O": 1.979}, "mean_B_O_B_angles_degrees": {"in the plane": 173.6, "across the plane": 174.2}, "electronic_permittivity_r2scan": 5.36, "share_of_exact_exchange": 0.187, "orbitals_of_the_edges_r2scan": {"valence": {"O 2p": 0.996}, "conduction": {"Ta 5d": 0.009, "Nb 4d": 0.988}}, "gap_eV": {"r²SCAN": 2.117, "HSE06": 3.011, "dielectric-dependent hybrid": 3.221, "that hybrid with spin–orbit coupling": 3.202}, "structure_before_relaxing_A": {"symbols": ["O", "O", "O", "O", "O", "O", "O", "O", "O", "O", "O", "O", "Ta", "Nb", "Nb", "Nb", "K", "Na", "K", "Na"], "cell": [[5.57, 0.0, 0.0], [0.0, 5.57, 0.0], [0.0, 0.0, 7.878]], "positions": [[1.25325, 1.53175, -0.196929], [4.03825, 1.25325, 0.196929], [1.53175, 4.31675, -0.196929], [4.31675, 4.03825, 0.196929], [0.278529, 0.0, 1.9695], [2.506471, 2.785, 1.9695], [1.25325, 1.53175, 4.135929], [4.03825, 1.25325, 3.742071], [1.53175, 4.31675, 4.135929], [4.31675, 4.03825, 3.742071], [-0.278529, 0.0, 5.9085], [3.063529, 2.785, 5.9085], [0.0, 0.0, 0.0], [2.785, 2.785, 0.0], [0.0, 0.0, 3.939], [2.785, 2.785, 3.939], [2.785, 0.0, 1.9695], [0.0, 2.785, 1.9695], [2.785, 0.0, 5.9085], [0.0, 2.785, 5.9085]]}, "structure_after_relaxing_A": {"symbols": ["O", "O", "O", "O", "O", "O", "O", "O", "O", "O", "O", "O", "Ta", "Nb", "Nb", "Nb", "K", "Na", "K", "Na"], "cell": [[5.57, 0.0, 0.0], [0.0, 5.57, 0.0], [4.2e-05, -1.4e-05, 7.956386]], "positions": [[1.321965, 1.461941, 7.8559], [4.132317, 1.346985, -0.000399], [1.437725, 4.223001, 7.956785], [4.248077, 4.108045, 0.100486], [0.05631, 0.083934, 1.987298], [2.70139, 2.728331, 1.989917], [1.309282, 1.475154, 4.079113], [4.120899, 1.335186, 3.978412], [1.449143, 4.2348, 3.977974], [4.260759, 4.094832, 3.877273], [5.513732, -0.083948, 5.969089], [2.868652, 2.841655, 5.966469], [0.0, -0.0, -0.0], [2.785, 2.785, -0.0], [2.1e-05, -7e-06, 3.978193], [2.785021, 2.784993, 3.978193], [2.793777, -0.008848, 1.990548], [0.013587, 2.771133, 1.993837], [2.776265, 0.008835, 5.965838], [-0.013546, 2.798853, 5.962549]]}}, {"material": "LaGaO₃", "is_an_ordered_model_of_an_alloy": false, "strains_along_the_cell_vectors_in_the_plane_percent": [1.11, 1.11], "principal_strains_in_the_plane_percent": [1.11, 1.11], "strain_along_the_growth_percent": -1.02, "mean_bonds_A": {"Ga–O": 1.99}, "mean_B_O_B_angles_degrees": {"in the plane": 160.0, "across the plane": 156.4}, "electronic_permittivity_r2scan": 4.64, "share_of_exact_exchange": 0.216, "orbitals_of_the_edges_r2scan": {"valence": {"O 2p": 0.934, "La 5p": 0.015, "La 5d": 0.037, "La 4f": 0.009}, "conduction": {"O 2s": 0.249, "O 2p": 0.093, "Ga 4s": 0.511, "La 5s": 0.013, "La 6s": 0.074, "La 5d": 0.052, "La 4f": 0.008}}, "gap_eV": {"r²SCAN": 4.234, "HSE06": 5.261, "dielectric-dependent hybrid": 5.649, "that hybrid with spin–orbit coupling": 5.649}, "structure_before_relaxing_A": {"symbols": ["O", "O", "O", "O", "O", "O", "O", "O", "O", "O", "O", "O", "Ga", "Ga", "Ga", "Ga", "La", "La", "La", "La"], "cell": [[5.57, 0.0, 0.0], [0.0, 5.57, 0.0], [0.0, 0.0, 7.7387]], "positions": [[1.25325, 1.53175, -0.19349], [4.03825, 1.25325, 0.19349], [1.53175, 4.31675, -0.19349], [4.31675, 4.03825, 0.19349], [0.278468, 0.0, 1.934675], [2.506532, 2.785, 1.934675], [1.25325, 1.53175, 4.06284], [4.03825, 1.25325, 3.67586], [1.53175, 4.31675, 4.06284], [4.31675, 4.03825, 3.67586], [-0.278468, 0.0, 5.804025], [3.063468, 2.785, 5.804025], [0.0, 0.0, 0.0], [2.785, 2.785, 0.0], [0.0, 0.0, 3.86935], [2.785, 2.785, 3.86935], [2.785, 0.0, 1.934675], [0.0, 2.785, 1.934675], [2.785, 0.0, 5.804025], [0.0, 2.785, 5.804025]]}, "structure_after_relaxing_A": {"symbols": ["O", "O", "O", "O", "O", "O", "O", "O", "O", "O", "O", "O", "Ga", "Ga", "Ga", "Ga", "La", "La", "La", "La"], "cell": [[5.57, 0.0, 0.0], [0.0, 5.57, 0.0], [0.0, 0.0, 7.710359]], "positions": [[1.261536, 1.527216, 7.417652], [4.046536, 1.257784, 0.292707], [1.523464, 4.312216, 7.417652], [4.308464, 4.042784, 0.292707], [0.398978, 0.060405, 1.92759], [2.386022, 2.845405, 1.92759], [1.261536, 1.527216, 4.147887], [4.046536, 1.257784, 3.562472], [1.523464, 4.312216, 4.147887], [4.308464, 4.042784, 3.562472], [5.171022, -0.060405, 5.782769], [3.183978, 2.724595, 5.782769], [0.0, 0.0, 0.0], [2.785, 2.785, 0.0], [0.0, 0.0, 3.85518], [2.785, 2.785, 3.85518], [2.814844, -0.128194, 1.92759], [-0.029844, 2.656806, 1.92759], [2.755156, 0.128194, 5.782769], [0.029844, 2.913194, 5.782769]]}}], "superlattice": {"thicknesses_A": {"K₀.₅Na₀.₅Ta₀.₂₅Nb₀.₇₅O₃": 21.9, "LaGaO₃": 25.1}, "atoms_held": [1, 3, 6, 8, 11, 14, 17, 20, 23, 26, 29, 31, 34, 36, 39, 42, 45, 48, 51, 53, 56, 59, 63, 66, 70, 73, 76, 79, 82, 85, 89, 92, 95, 98, 102, 105, 108, 111, 115, 118], "structure_before_relaxing_A": {"symbols": ["O", "O", "O", "O", "O", "O", "O", "O", "O", "O", "O", "O", "O", "O", "O", "O", "O", "O", "O", "O", "O", "O", "O", "O", "O", "O", "O", "O", "O", "O", "O", "O", "O", "Ta", "Ta", "Ta", "Nb", "Nb", "Nb", "Nb", "Nb", "Nb", "Nb", "Nb", "K", "K", "K", "Na", "Na", "Na", "K", "K", "Na", "Na", "Na", "O", "O", "O", "O", "O", "O", "O", "O", "O", "O", "O", "O", "O", "O", "O", "O", "O", "O", "O", "O", "O", "O", "O", "O", "O", "O", "O", "O", "O", "O", "O", "O", "O", "O", "O", "O", "O", "O", "O", "Ga", "Ga", "Ga", "Ga", "Ga", "Ga", "Ga", "Ga", "Ga", "Ga", "Ga", "Ga", "Ga", "La", "La", "La", "La", "La", "La", "La", "La", "La", "La", "La", "La", "La"], "cell": [[5.57, 0.0, 0.0], [0.0, 5.57, 0.0], [0.000115, -3.8e-05, 46.938728]], "positions": [[1.322039, 1.461916, 46.838242], [1.321965, 1.461941, 7.8559], [1.322007, 1.461927, 15.812286], [4.132359, 1.346971, 7.955987], [4.132401, 1.346957, 15.912373], [1.437683, 4.223015, 0.000399], [1.437725, 4.223001, 7.956785], [1.437767, 4.222987, 15.913171], [4.248119, 4.108031, 8.056872], [4.248161, 4.108017, 16.013258], [0.05631, 0.083934, 1.987298], [0.056352, 0.08392, 9.943684], [0.056394, 0.083906, 17.90007], [2.70139, 2.728331, 1.989917], [2.701432, 2.728317, 9.946303], [2.701474, 2.728303, 17.902689], [1.309282, 1.475154, 4.079113], [1.309324, 1.47514, 12.035499], [1.309366, 1.475126, 19.991885], [4.120899, 1.335186, 3.978412], [4.120941, 1.335172, 11.934798], [4.120983, 1.335158, 19.891184], [1.449143, 4.2348, 3.977974], [1.449185, 4.234786, 11.93436], [1.449227, 4.234772, 19.890746], [4.260759, 4.094832, 3.877273], [4.260801, 4.094818, 11.833659], [4.260843, 4.094804, 19.790045], [5.513732, 5.486052, 5.969089], [5.513774, 5.486038, 13.925475], [2.868652, 2.841655, 5.966469], [2.868694, 2.841641, 13.922855], [2.868736, 2.841627, 21.879241], [0.0, -0.0, -0.0], [4.2e-05, 5.569986, 7.956386], [8.4e-05, 5.569972, 15.912772], [2.785042, 2.784986, 7.956386], [2.785084, 2.784972, 15.912772], [2.1e-05, 5.569993, 3.978193], [6.3e-05, 5.569979, 11.934579], [0.000105, 5.569965, 19.890965], [2.785021, 2.784993, 3.978193], [2.785063, 2.784979, 11.934579], [2.785105, 2.784965, 19.890965], [2.793777, 5.561152, 1.990548], [2.793819, 5.561138, 9.946934], [2.793861, 5.561124, 17.90332], [0.013587, 2.771133, 1.993837], [0.013629, 2.771119, 9.950223], [0.013671, 2.771105, 17.906609], [2.776265, 0.008835, 5.965838], [2.776307, 0.008821, 13.922224], [5.556454, 2.798853, 5.962549], [5.556496, 2.798839, 13.918935], [5.556538, 2.798825, 21.875321], [1.261652, 1.527178, 23.514944], [1.261652, 1.527178, 31.225303], [1.261652, 1.527178, 38.935662], [4.046651, 1.257746, 24.100358], [4.046651, 1.257746, 31.810717], [4.046651, 1.257746, 39.521076], [4.046536, 1.257784, 0.292707], [1.52358, 4.312178, 23.514944], [1.52358, 4.312178, 31.225303], [1.52358, 4.312178, 38.935662], [4.30858, 4.042746, 24.100358], [4.30858, 4.042746, 31.810717], [4.30858, 4.042746, 39.521076], [4.308464, 4.042784, 0.292707], [0.399094, 0.060367, 25.735241], [0.399094, 0.060367, 33.4456], [0.399094, 0.060367, 41.155959], [2.386138, 2.845367, 25.735241], [2.386138, 2.845367, 33.4456], [2.386138, 2.845367, 41.155959], [1.261652, 1.527178, 27.955538], [1.261652, 1.527178, 35.665897], [1.261652, 1.527178, 43.376256], [4.046651, 1.257746, 27.370123], [4.046651, 1.257746, 35.080482], [4.046651, 1.257746, 42.790841], [1.52358, 4.312178, 27.955538], [1.52358, 4.312178, 35.665897], [1.52358, 4.312178, 43.376256], [4.30858, 4.042746, 27.370123], [4.30858, 4.042746, 35.080482], [4.30858, 4.042746, 42.790841], [5.171138, 5.509556, 21.880061], [5.171138, 5.509556, 29.59042], [5.171138, 5.509556, 37.300779], [5.171138, 5.509556, 45.011138], [3.184094, 2.724556, 29.59042], [3.184094, 2.724556, 37.300779], [3.184094, 2.724556, 45.011138], [0.000116, 5.569962, 23.807651], [0.000116, 5.569962, 31.51801], [0.000116, 5.569962, 39.228369], [2.785116, 2.784962, 23.807651], [2.785116, 2.784962, 31.51801], [2.785116, 2.784962, 39.228369], [2.785, 2.785, -0.0], [0.000116, 5.569962, 27.662831], [0.000116, 5.569962, 35.37319], [0.000116, 5.569962, 43.083549], [2.785116, 2.784962, 27.662831], [2.785116, 2.784962, 35.37319], [2.785116, 2.784962, 43.083549], [2.81496, 5.441768, 25.735241], [2.81496, 5.441768, 33.4456], [2.81496, 5.441768, 41.155959], [5.540272, 2.656768, 25.735241], [5.540272, 2.656768, 33.4456], [5.540272, 2.656768, 41.155959], [2.755272, 0.128156, 21.880061], [2.755272, 0.128156, 29.59042], [2.755272, 0.128156, 37.300779], [2.755272, 0.128156, 45.011138], [0.02996, 2.913156, 29.59042], [0.02996, 2.913156, 37.300779], [0.02996, 2.913156, 45.011138]]}, "structure_after_relaxing_A": {"symbols": ["O", "O", "O", "O", "O", "O", "O", "O", "O", "O", "O", "O", "O", "O", "O", "O", "O", "O", "O", "O", "O", "O", "O", "O", "O", "O", "O", "O", "O", "O", "O", "O", "O", "Ta", "Ta", "Ta", "Nb", "Nb", "Nb", "Nb", "Nb", "Nb", "Nb", "Nb", "K", "K", "K", "Na", "Na", "Na", "K", "K", "Na", "Na", "Na", "O", "O", "O", "O", "O", "O", "O", "O", "O", "O", "O", "O", "O", "O", "O", "O", "O", "O", "O", "O", "O", "O", "O", "O", "O", "O", "O", "O", "O", "O", "O", "O", "O", "O", "O", "O", "O", "O", "O", "Ga", "Ga", "Ga", "Ga", "Ga", "Ga", "Ga", "Ga", "Ga", "Ga", "Ga", "Ga", "Ga", "La", "La", "La", "La", "La", "La", "La", "La", "La", "La", "La", "La", "La"], "cell": [[5.57, 0.0, 0.0], [0.0, 5.57, 0.0], [0.000115, -3.8e-05, 46.938728]], "positions": [[1.374687, 1.41087, 46.625991], [1.321965, 1.461941, 7.8559], [1.30435, 1.476173, 15.770285], [4.132359, 1.346971, 7.955987], [4.12758, 1.356581, 15.934066], [1.439314, 4.235913, -0.267718], [1.437725, 4.223001, 7.956785], [1.424425, 4.224398, 15.906041], [4.248119, 4.108031, 8.056872], [4.233659, 4.120959, 16.0415], [0.152912, 0.094703, 2.002879], [0.056352, 0.08392, 9.943684], [0.117284, 0.128044, 17.902316], [2.56093, 2.746104, 2.005734], [2.701432, 2.728317, 9.946303], [2.590085, 2.702597, 17.903368], [1.226864, 1.523288, 4.13939], [1.309324, 1.47514, 12.035499], [1.267383, 1.486483, 20.154665], [4.058038, 1.298329, 3.930418], [4.120941, 1.335172, 11.934798], [3.963462, 1.112936, 19.871986], [1.424292, 4.264751, 4.023639], [1.449185, 4.234786, 11.93436], [1.65204, 4.350411, 20.049882], [4.246963, 4.093697, 3.833388], [4.260801, 4.094818, 11.833659], [4.450674, 3.899721, 19.599376], [5.475402, 5.47298, 5.981439], [5.513774, 5.486038, 13.925475], [2.865793, 2.841077, 5.972352], [2.868694, 2.841641, 13.922855], [3.117785, 2.81623, 21.806361], [-0.025103, 0.015112, 0.113042], [4.2e-05, 5.569986, 7.956386], [0.024625, 5.561889, 15.909262], [2.785042, 2.784986, 7.956386], [2.800698, 2.76769, 15.915482], [0.074865, 5.59646, 4.046618], [6.3e-05, 5.569979, 11.934579], [0.023104, 5.644134, 19.908395], [2.854005, 2.791891, 3.905369], [2.785063, 2.784979, 11.934579], [2.903398, 2.86609, 19.892442], [2.811961, 5.55498, 1.970139], [2.793819, 5.561138, 9.946934], [2.803704, 5.550177, 17.86187], [0.059402, 2.796115, 2.094102], [0.013629, 2.771119, 9.950223], [0.098221, 2.784235, 17.771861], [2.79186, 0.01394, 5.974283], [2.776307, 0.008821, 13.922224], [5.620943, 2.836687, 6.001002], [5.556496, 2.798839, 13.918935], [5.619692, 2.919133, 22.062962], [1.327935, 1.460826, 23.498376], [1.261652, 1.527178, 31.225303], [1.260865, 1.527178, 38.934458], [4.05476, 1.248863, 23.999658], [4.046651, 1.257746, 31.810717], [4.046086, 1.25195, 39.519764], [4.180273, 1.380583, 0.036479], [1.55119, 4.318454, 23.608034], [1.52358, 4.312178, 31.225303], [1.527592, 4.311811, 38.946052], [4.25184, 4.100036, 24.097409], [4.30858, 4.042746, 31.810717], [4.31132, 4.036697, 39.524264], [4.265932, 4.124508, 0.138088], [0.37588, 0.090819, 25.730634], [0.399094, 0.060367, 33.4456], [0.393078, 0.070676, 41.144395], [2.40273, 2.790491, 25.731862], [2.386138, 2.845367, 33.4456], [2.395803, 2.828101, 41.156107], [1.266809, 1.529822, 27.959825], [1.261652, 1.527178, 35.665897], [1.241645, 1.531156, 43.371907], [4.050817, 1.253802, 27.37933], [4.046651, 1.257746, 35.080482], [4.026808, 1.22489, 42.833172], [1.547274, 4.327043, 27.928334], [1.52358, 4.312178, 35.665897], [1.540913, 4.328776, 43.335589], [4.332915, 4.025395, 27.349456], [4.30858, 4.042746, 35.080482], [4.32942, 4.019269, 42.79556], [5.286268, 5.389723, 21.802323], [5.175972, 5.498973, 29.586575], [5.171138, 5.509556, 37.300779], [5.245626, 5.496139, 44.989796], [3.186332, 2.732276, 29.589362], [3.184094, 2.724556, 37.300779], [3.131627, 2.794587, 44.999152], [0.026296, 5.542494, 23.800966], [0.000116, 5.569962, 31.51801], [-0.00031, 5.567708, 39.220337], [2.769741, 2.791646, 23.800424], [2.785116, 2.784962, 31.51801], [2.78745, 2.778664, 39.22512], [2.799654, 2.801351, 0.066888], [0.000943, 5.576385, 27.654794], [0.000116, 5.569962, 35.37319], [0.012777, 5.550191, 43.056663], [2.796371, 2.782061, 27.655217], [2.785116, 2.784962, 35.37319], [2.772327, 2.774705, 43.087046], [2.8075, 5.453912, 25.751877], [2.81496, 5.441768, 33.4456], [2.816775, 5.427282, 41.148269], [5.544407, 2.663842, 25.662157], [5.540272, 2.656768, 33.4456], [5.544422, 2.644383, 41.153546], [2.785584, 0.115466, 22.071909], [2.755694, 0.132042, 29.589185], [2.755272, 0.128156, 37.300779], [2.776253, 0.078809, 44.983684], [0.033502, 2.916079, 29.569029], [0.02996, 2.913156, 37.300779], [-0.010425, 2.856244, 45.024404]]}}, "run_times": ["r²SCAN relaxation of a strained layer in the DFT code, 4 runs (20 atoms): 37 to 82 s each on 16 vCPUs (AMD EPYC, Intel Xeon).", "r²SCAN bands and permittivity of a strained layer in the DFT code, 2 runs (20 atoms): 65 to 71 s each on 16 vCPUs (AMD EPYC).", "r²SCAN, HSE06, dielectric-dependent hybrid and spin–orbit levels of a strained layer in the DFT code, 2 runs (20 atoms): 139 to 343 s each on 16 vCPUs (AMD EPYC, Intel Xeon).", "r²SCAN relaxation of the superlattice (120 atoms): 300 s on 16 vCPUs (Intel Xeon)."]}